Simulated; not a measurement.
{"series": "Al on Zn in ZnTe", "what_changes": "the dopant's concentration, and with it the shape of its ordered array", "about": "These values are gathered from the members' own records, and the series may have further members that aren't given here. A pair of members is compared in the methods that have both. The methods disagree on it if two put it in opposite orders, each by more than any stated margin, and it's otherwise too close to tell if one is within that margin. Signs are counted likewise. A percentage is null where the mean size is within the margin. Agreement between methods doesn't show that they're right.", "quantities": [{"quantity": "free electrons for each dopant, with holes negative", "methods_and_checks": ["Plane-wave PAW calculations in VASP 6.6.1 (our patched build) of ordered supercells with the undoped lattice, on r²SCAN's structures (with rVV10 in a layered host), with no spin–orbit coupling. Our own script unfolds their bands onto the host's."], "members": [{"member": "1.56% of the Zn sites (2.8×10²⁰ cm⁻³)", "r²SCAN": 1.0, "TASK": 1.0, "LAK": 1.0}, {"member": "3.12% of the Zn sites (5.6×10²⁰ cm⁻³)", "HSE06": 1.0, "r²SCAN": 1.0, "TASK": 1.0, "LAK": 1.0}, {"member": "6.25% of the Zn sites (1.1×10²¹ cm⁻³)", "HSE06": 1.0, "r²SCAN": 1.0, "TASK": 1.0, "LAK": 1.0}], "agreement": {"margin": 0.15, "all methods": {"on_each_member's_sign": {"agree": 3, "disagree": 0}, "on_each_pair's_order": {"agree": 0, "disagree": 0, "too_close_to_tell": 3}}, "TASK against r²SCAN": {"on_each_member's_sign": {"agree": 3, "disagree": 0}, "on_each_pair's_order": {"agree": 0, "disagree": 0, "too_close_to_tell": 3}, "mean_difference": 0.0, "mean_absolute_difference_as_percent_of_the_mean_size": 0.0, "mean_absolute_difference_in_changes_between_members_as_percent_of_their_mean_size": null}, "LAK against r²SCAN": {"on_each_member's_sign": {"agree": 3, "disagree": 0}, "on_each_pair's_order": {"agree": 0, "disagree": 0, "too_close_to_tell": 3}, "mean_difference": 0.0, "mean_absolute_difference_as_percent_of_the_mean_size": 0.0, "mean_absolute_difference_in_changes_between_members_as_percent_of_their_mean_size": null}, "HSE06 against r²SCAN": {"on_each_member's_sign": {"agree": 2, "disagree": 0}, "on_each_pair's_order": {"agree": 0, "disagree": 0, "too_close_to_tell": 1}, "mean_difference": 0.0, "mean_absolute_difference_as_percent_of_the_mean_size": 0.0, "mean_absolute_difference_in_changes_between_members_as_percent_of_their_mean_size": null}}}, {"quantity": "the change in the gap between the host's band edges, at the undoped lattice, in eV", "methods_and_checks": ["Plane-wave PAW calculations in VASP 6.6.1 (our patched build) of ordered supercells with the undoped lattice, on r²SCAN's structures (with rVV10 in a layered host), with no spin–orbit coupling. Our own script unfolds their bands onto the host's. None of these functionals has the carriers' dynamical screening, which narrows a real doped crystal's gap, and only the hybrid has part of their exchange. The gap's narrowing by carriers missed our check: for Si in β-Ga₂O₃ and Zn in GaAs, HSE06 gave only about 12% of that inferred from measurements, and the meta-GGAs about 5%. For 11 isovalent dopants in tetrahedral hosts and In₂O₃, HSE06's change of gap, with the lattice free, always had the measured sign, and a median error of 0.02 eV, or 18% (15 to 34% in the meta-GGAs). It missed our check on the differences between one host's dopants. The array's shape matters. For 147 dopants in two shapes of cell, scaled to one concentration, r²SCAN's change of gap differed by a median of 0.012 eV (28% of it), and for one in ten by over 0.04 eV, or more than its own size. The edges are the host's own, at Γ and at Γ, and each is the mean of any states that the dopant splits, at one k-point of the cell. Its own states, a split-off one or another valley may lie further into the gap."], "members": [{"member": "1.56% of the Zn sites (2.8×10²⁰ cm⁻³)", "r²SCAN": -0.018, "TASK": -0.016, "LAK": -0.028}, {"member": "3.12% of the Zn sites (5.6×10²⁰ cm⁻³)", "HSE06": -0.046, "r²SCAN": -0.019, "TASK": -0.024, "LAK": -0.034}, {"member": "6.25% of the Zn sites (1.1×10²¹ cm⁻³)", "HSE06": -0.05, "r²SCAN": -0.01, "TASK": 0.001, "LAK": -0.023}], "agreement": {"margin": 0.01, "all methods": {"on_each_member's_sign": {"agree": 2, "disagree": 0, "too_close_to_tell": 1}, "on_each_pair's_order": {"agree": 0, "disagree": 0, "too_close_to_tell": 3}}, "TASK against r²SCAN": {"on_each_member's_sign": {"agree": 2, "disagree": 0, "too_close_to_tell": 1}, "on_each_pair's_order": {"agree": 0, "disagree": 0, "too_close_to_tell": 3}, "mean_difference": 0.00267, "mean_absolute_difference_as_percent_of_the_mean_size": 38.3, "mean_absolute_difference_in_changes_between_members_as_percent_of_their_mean_size": null}, "LAK against r²SCAN": {"on_each_member's_sign": {"agree": 2, "disagree": 0, "too_close_to_tell": 1}, "on_each_pair's_order": {"agree": 0, "disagree": 0, "too_close_to_tell": 3}, "mean_difference": -0.0127, "mean_absolute_difference_as_percent_of_the_mean_size": 80.9, "mean_absolute_difference_in_changes_between_members_as_percent_of_their_mean_size": null}, "HSE06 against r²SCAN": {"on_each_member's_sign": {"agree": 1, "disagree": 0, "too_close_to_tell": 1}, "on_each_pair's_order": {"agree": 0, "disagree": 0, "too_close_to_tell": 1}, "mean_difference": -0.0335, "mean_absolute_difference_as_percent_of_the_mean_size": 231.0, "mean_absolute_difference_in_changes_between_members_as_percent_of_their_mean_size": null}}}, {"quantity": "the Fermi level's depth into the conduction band, in eV", "methods_and_checks": ["Plane-wave PAW calculations in VASP 6.6.1 (our patched build) of ordered supercells with the undoped lattice, on r²SCAN's structures (with rVV10 in a layered host), with no spin–orbit coupling. Our own script unfolds their bands onto the host's. The rise of the absorption edge, or of the Fermi level over the valence edge, missed our check: for 10 donors in oxides and GaN, HSE06's was always above the measured one, by a median of 0.24 eV, or 82%, and the meta-GGAs' by 0.23 to 0.29 eV. It had the right order in 39 of the 41 pairs of one lab's samples that differ by over 0.05 eV. Between two shapes of cell, for 120 donors and acceptors in r²SCAN, the dopant's effect on the Fermi level differed by a median of 0.006 eV (2% of its depth), and for one in ten by over 0.04 eV (9%). Its effect on the mass differed by under 4% of the mass for nine in ten."], "members": [{"member": "1.56% of the Zn sites (2.8×10²⁰ cm⁻³)", "r²SCAN": 0.485, "TASK": 0.384, "LAK": 0.404}, {"member": "3.12% of the Zn sites (5.6×10²⁰ cm⁻³)", "HSE06": 0.625, "r²SCAN": 0.573, "TASK": 0.462, "LAK": 0.496}, {"member": "6.25% of the Zn sites (1.1×10²¹ cm⁻³)", "HSE06": 0.688, "r²SCAN": 0.649, "TASK": 0.543, "LAK": 0.533}], "agreement": {"margin": 0.03, "all methods": {"on_each_member's_sign": {"agree": 3, "disagree": 0}, "on_each_pair's_order": {"agree": 3, "disagree": 0}}, "TASK against r²SCAN": {"on_each_member's_sign": {"agree": 3, "disagree": 0}, "on_each_pair's_order": {"agree": 3, "disagree": 0}, "mean_difference": -0.106, "mean_absolute_difference_as_percent_of_the_mean_size": 18.6, "mean_absolute_difference_in_changes_between_members_as_percent_of_their_mean_size": 6.1}, "LAK against r²SCAN": {"on_each_member's_sign": {"agree": 3, "disagree": 0}, "on_each_pair's_order": {"agree": 3, "disagree": 0}, "mean_difference": -0.0913, "mean_absolute_difference_as_percent_of_the_mean_size": 16.1, "mean_absolute_difference_in_changes_between_members_as_percent_of_their_mean_size": 23.8}, "HSE06 against r²SCAN": {"on_each_member's_sign": {"agree": 2, "disagree": 0}, "on_each_pair's_order": {"agree": 1, "disagree": 0}, "mean_difference": 0.0455, "mean_absolute_difference_as_percent_of_the_mean_size": 7.4, "mean_absolute_difference_in_changes_between_members_as_percent_of_their_mean_size": 17.1}}}, {"quantity": "the electrons' optical mass, in free electron masses", "methods_and_checks": ["Plane-wave PAW calculations in VASP 6.6.1 (our patched build) of ordered supercells with the undoped lattice, on r²SCAN's structures (with rVV10 in a layered host), with no spin–orbit coupling. Our own script unfolds their bands onto the host's. The masses missed our check against measured plasma energies: for 10 pairs of host and dopant, HSE06's median error was 32%, and the meta-GGAs' 19 to 34%. In HSE06, Mo in In₂O₃ got no mass, and counts as a miss. P in Ge was within 1%, Sn in In₂O₃ about 10% too light, C in GaAs 45% too heavy, and Nb in SrTiO₃ 65% too light. Two labs' masses for Al in ZnO themselves differ by a factor of 1.8. Between two shapes of cell, for 120 donors and acceptors in r²SCAN, the dopant's effect on the Fermi level differed by a median of 0.006 eV (2% of its depth), and for one in ten by over 0.04 eV (9%). Its effect on the mass differed by under 4% of the mass for nine in ten."], "members": [{"member": "1.56% of the Zn sites (2.8×10²⁰ cm⁻³)", "r²SCAN": 0.233, "TASK": 0.255, "LAK": 0.233}, {"member": "3.12% of the Zn sites (5.6×10²⁰ cm⁻³)", "HSE06": 0.247, "r²SCAN": 0.255, "TASK": 0.273, "LAK": 0.258}, {"member": "6.25% of the Zn sites (1.1×10²¹ cm⁻³)", "HSE06": 0.276, "r²SCAN": 0.284, "TASK": 0.303, "LAK": 0.291}], "agreement": {"margin": 0.02, "all methods": {"on_each_member's_sign": {"agree": 3, "disagree": 0}, "on_each_pair's_order": {"agree": 2, "disagree": 0, "too_close_to_tell": 1}}, "TASK against r²SCAN": {"on_each_member's_sign": {"agree": 3, "disagree": 0}, "on_each_pair's_order": {"agree": 2, "disagree": 0, "too_close_to_tell": 1}, "mean_difference": 0.0197, "mean_absolute_difference_as_percent_of_the_mean_size": 7.6, "mean_absolute_difference_in_changes_between_members_as_percent_of_their_mean_size": 7.8}, "LAK against r²SCAN": {"on_each_member's_sign": {"agree": 3, "disagree": 0}, "on_each_pair's_order": {"agree": 3, "disagree": 0}, "mean_difference": 0.00333, "mean_absolute_difference_as_percent_of_the_mean_size": 1.3, "mean_absolute_difference_in_changes_between_members_as_percent_of_their_mean_size": 13.7}, "HSE06 against r²SCAN": {"on_each_member's_sign": {"agree": 2, "disagree": 0}, "on_each_pair's_order": {"agree": 1, "disagree": 0}, "mean_difference": -0.008, "mean_absolute_difference_as_percent_of_the_mean_size": 3.0, "mean_absolute_difference_in_changes_between_members_as_percent_of_their_mean_size": 0.0}}}, {"quantity": "the electrons' optical mass over that of the undoped host's rigid bands with as many, less one, in %", "methods_and_checks": ["Plane-wave PAW calculations in VASP 6.6.1 (our patched build) of ordered supercells with the undoped lattice, on r²SCAN's structures (with rVV10 in a layered host), with no spin–orbit coupling. Our own script unfolds their bands onto the host's. Between two shapes of cell, for 120 donors and acceptors in r²SCAN, the dopant's effect on the Fermi level differed by a median of 0.006 eV (2% of its depth), and for one in ten by over 0.04 eV (9%). Its effect on the mass differed by under 4% of the mass for nine in ten."], "members": [{"member": "1.56% of the Zn sites (2.8×10²⁰ cm⁻³)", "r²SCAN": 1.0, "TASK": 3.0, "LAK": 0.0}, {"member": "3.12% of the Zn sites (5.6×10²⁰ cm⁻³)", "HSE06": 1.0, "r²SCAN": 2.0, "TASK": 1.0, "LAK": 2.0}, {"member": "6.25% of the Zn sites (1.1×10²¹ cm⁻³)", "HSE06": 0.0, "r²SCAN": 1.0, "TASK": 0.0, "LAK": 1.0}], "agreement": {"margin": 8.0, "all methods": {"on_each_member's_sign": {"agree": 0, "disagree": 0, "too_close_to_tell": 3}, "on_each_pair's_order": {"agree": 0, "disagree": 0, "too_close_to_tell": 3}}, "TASK against r²SCAN": {"on_each_member's_sign": {"agree": 0, "disagree": 0, "too_close_to_tell": 3}, "on_each_pair's_order": {"agree": 0, "disagree": 0, "too_close_to_tell": 3}, "mean_difference": 0.0, "mean_absolute_difference_as_percent_of_the_mean_size": null, "mean_absolute_difference_in_changes_between_members_as_percent_of_their_mean_size": null}, "LAK against r²SCAN": {"on_each_member's_sign": {"agree": 0, "disagree": 0, "too_close_to_tell": 3}, "on_each_pair's_order": {"agree": 0, "disagree": 0, "too_close_to_tell": 3}, "mean_difference": -0.333, "mean_absolute_difference_as_percent_of_the_mean_size": null, "mean_absolute_difference_in_changes_between_members_as_percent_of_their_mean_size": null}, "HSE06 against r²SCAN": {"on_each_member's_sign": {"agree": 0, "disagree": 0, "too_close_to_tell": 2}, "on_each_pair's_order": {"agree": 0, "disagree": 0, "too_close_to_tell": 1}, "mean_difference": -1.0, "mean_absolute_difference_as_percent_of_the_mean_size": null, "mean_absolute_difference_in_changes_between_members_as_percent_of_their_mean_size": null}}}, {"quantity": "the rise of the vertical absorption edge with electrons, at the undoped lattice, in eV", "methods_and_checks": ["Plane-wave PAW calculations in VASP 6.6.1 (our patched build) of ordered supercells with the undoped lattice, on r²SCAN's structures (with rVV10 in a layered host), with no spin–orbit coupling. Our own script unfolds their bands onto the host's. None of these functionals has the carriers' dynamical screening, which narrows a real doped crystal's gap, and only the hybrid has part of their exchange. The rise of the absorption edge, or of the Fermi level over the valence edge, missed our check: for 10 donors in oxides and GaN, HSE06's was always above the measured one, by a median of 0.24 eV, or 82%, and the meta-GGAs' by 0.23 to 0.29 eV. It had the right order in 39 of the 41 pairs of one lab's samples that differ by over 0.05 eV."], "members": [{"member": "1.56% of the Zn sites (2.8×10²⁰ cm⁻³)", "r²SCAN": 0.499, "TASK": 0.399, "LAK": 0.403}, {"member": "3.12% of the Zn sites (5.6×10²⁰ cm⁻³)", "HSE06": 0.623, "r²SCAN": 0.596, "TASK": 0.48, "LAK": 0.497}, {"member": "6.25% of the Zn sites (1.1×10²¹ cm⁻³)", "HSE06": 0.696, "r²SCAN": 0.694, "TASK": 0.604, "LAK": 0.556}], "agreement": {"margin": 0.03, "all methods": {"on_each_member's_sign": {"agree": 3, "disagree": 0}, "on_each_pair's_order": {"agree": 3, "disagree": 0}}, "TASK against r²SCAN": {"on_each_member's_sign": {"agree": 3, "disagree": 0}, "on_each_pair's_order": {"agree": 3, "disagree": 0}, "mean_difference": -0.102, "mean_absolute_difference_as_percent_of_the_mean_size": 17.1, "mean_absolute_difference_in_changes_between_members_as_percent_of_their_mean_size": 13.3}, "LAK against r²SCAN": {"on_each_member's_sign": {"agree": 3, "disagree": 0}, "on_each_pair's_order": {"agree": 3, "disagree": 0}, "mean_difference": -0.111, "mean_absolute_difference_as_percent_of_the_mean_size": 18.6, "mean_absolute_difference_in_changes_between_members_as_percent_of_their_mean_size": 21.5}, "HSE06 against r²SCAN": {"on_each_member's_sign": {"agree": 2, "disagree": 0}, "on_each_pair's_order": {"agree": 1, "disagree": 0}, "mean_difference": 0.0145, "mean_absolute_difference_as_percent_of_the_mean_size": 2.2, "mean_absolute_difference_in_changes_between_members_as_percent_of_their_mean_size": 25.5}}}, {"quantity": "the change in the gap once the lattice is free, in eV", "methods_and_checks": ["Plane-wave PAW calculations in VASP 6.6.1 (our patched build) of ordered supercells with the undoped lattice, on r²SCAN's structures (with rVV10 in a layered host), with no spin–orbit coupling. Our own script unfolds their bands onto the host's. None of these functionals has the carriers' dynamical screening, which narrows a real doped crystal's gap, and only the hybrid has part of their exchange. The gap's narrowing by carriers missed our check: for Si in β-Ga₂O₃ and Zn in GaAs, HSE06 gave only about 12% of that inferred from measurements, and the meta-GGAs about 5%. For 11 isovalent dopants in tetrahedral hosts and In₂O₃, HSE06's change of gap, with the lattice free, always had the measured sign, and a median error of 0.02 eV, or 18% (15 to 34% in the meta-GGAs). It missed our check on the differences between one host's dopants. The array's shape matters. For 147 dopants in two shapes of cell, scaled to one concentration, r²SCAN's change of gap differed by a median of 0.012 eV (28% of it), and for one in ten by over 0.04 eV, or more than its own size. The edges are the host's own, at Γ and at Γ, and each is the mean of any states that the dopant splits, at one k-point of the cell. Its own states, a split-off one or another valley may lie further into the gap. To that is added the undoped host's change of gap, in r²SCAN, under the strain that would free the doped cell."], "members": [{"member": "3.12% of the Zn sites (5.6×10²⁰ cm⁻³)", "HSE06": -0.083, "r²SCAN": -0.055, "TASK": -0.061, "LAK": -0.071}, {"member": "6.25% of the Zn sites (1.1×10²¹ cm⁻³)", "HSE06": -0.114, "r²SCAN": -0.074, "TASK": -0.063, "LAK": -0.087}], "agreement": {"margin": 0.01, "all methods": {"on_each_member's_sign": {"agree": 2, "disagree": 0}, "on_each_pair's_order": {"agree": 0, "disagree": 0, "too_close_to_tell": 1}}, "r²SCAN against HSE06": {"on_each_member's_sign": {"agree": 2, "disagree": 0}, "on_each_pair's_order": {"agree": 1, "disagree": 0}, "mean_difference": 0.034, "mean_absolute_difference_as_percent_of_the_mean_size": 34.5, "mean_absolute_difference_in_changes_between_members_as_percent_of_their_mean_size": 38.7}, "TASK against HSE06": {"on_each_member's_sign": {"agree": 2, "disagree": 0}, "on_each_pair's_order": {"agree": 0, "disagree": 0, "too_close_to_tell": 1}, "mean_difference": 0.0365, "mean_absolute_difference_as_percent_of_the_mean_size": 37.1, "mean_absolute_difference_in_changes_between_members_as_percent_of_their_mean_size": 93.5}, "LAK against HSE06": {"on_each_member's_sign": {"agree": 2, "disagree": 0}, "on_each_pair's_order": {"agree": 1, "disagree": 0}, "mean_difference": 0.0195, "mean_absolute_difference_as_percent_of_the_mean_size": 19.8, "mean_absolute_difference_in_changes_between_members_as_percent_of_their_mean_size": 48.4}}}, {"quantity": "the lattice's mean linear strain over the dopants' density, in Å³", "methods_and_checks": ["r²SCAN in VASP 6.6.1 (our patched build): the stress of an ordered supercell, relaxed at the undoped lattice, over the host's stiffness. Against measured lattices, for 17 dopants in Si, Ge, diamond, GaAs, GaSb and two oxides, the median error in the strain over the dopants' density was 0.25 Å³, or 9%, with every sign right, which passed our check. In those oxides, Nb's in SrTiO₃ was 1% too large, and Sn's in In₂O₃ 37% too small. It has no layered host. "], "members": [{"member": "3.12% of the Zn sites (5.6×10²⁰ cm⁻³)", "r²SCAN": 4.33}, {"member": "6.25% of the Zn sites (1.1×10²¹ cm⁻³)", "r²SCAN": 3.73}]}]}